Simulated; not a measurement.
{"material": "amorphous Sc₀.₉Zr₀.₁O₁.₅₅ on Si", "family": "amorphous insulators on silicon, germanium and other cubic channels", "design": {"channel": "Si", "host": "Sc", "guest": "Zr", "share": 0.1, "nitrogen": 0}, "what": "band alignment of amorphous Sc₀.₉Zr₀.₁O₁.₅₅ and Si(001), as the mean of 7 stacks", "method": "A stack is periodic, with two abrupt interfaces on Si(001), and has no native oxide, interlayer or hydrogen. No fixed charge is added. The insulator has just enough extra anions to take the electrons of the faces' cut bonds. The insulator was melted and quenched between the faces by the learned potential PET-MAD, with every mass set to 25 u, under restraints that keep the channel whole, its back bonds free of anions, the anions apart and the film unpolarised. Then r²SCAN relaxed it for up to about eight steps at one k-point, with the channel's inner planes held, and lined up the two sides by the potentials at their atoms. The insulator's edges are medians over 5 cells of the glass alone, which PET-MAD quenched and r²SCAN relaxed. They are from PBE0 with 1/ε∞ of exact exchange, in one snapshot of PET-MAD's zero-point and 300 K vibrations. The channel's edges are HSE06's at r²SCAN's lattice, with the valence edge raised as spin–orbit coupling raises r²SCAN's. The code is our DFT code, but for the channel's lattice and spin–orbit shift and the glass's ε∞, which are VASP's. VASP is version 6.6.1, in our patched build r9 for the channel, and our patched build r10 for the permittivity. Stacks and cells of the glass are tested by their structures, with limits of our own, and those that fail are left out of the means. A stack fails if no chain of bonds leads through its insulator, if it holds a molecule of N₂, or if it partly crystallised. A cell of the glass fails for either of the last two reasons, and also counts as partly crystallised if neighbouring cations' bond-order vectors q₆ overlap by over 0.5 on average. One with a bond between two anions is also run in r²SCAN on 2×2×2 k-points, and fails unless it has a gap of at least 0.5 eV there. Any that fail several tests are counted under only one. The method's own check against measurements was made without these tests. PET-MAD gives forces in two ways, as the gradient of its energy and by a quicker direct prediction, which needn't agree with it. The glass alone was quenched with the gradient. The stacks, and the glasses in the method's own check against measurements, were quenched with the direct forces. On average, the middles of the stacks' films are 92% as dense as the glass. The optical permittivity is from r²SCAN in VASP.", "check_against_measurements": {"summary": "This method failed its check, against internal photoemission from one group on 12 channels and photoemission from seven groups on silicon. Between channels, a change in the insulator's conduction edge over the channel's valence edge was 0.68 eV off (root mean square), where 0.5 was allowed and predicting no change gives 0.70. A change of insulator was 0.69 eV off for electrons, against 0.64, and 0.87 for holes, against 0.92. Without silica, both were about twice as far off as predicting no change. Against internal photoemission, the conduction edges of insulators other than silica lay 0.5 eV too low on silicon, on average, and 0.5 eV too high on germanium. Barriers for holes were 0.7 eV too high on average, and Al₂O₃'s and HfO₂'s on silicon 0.9 to 2.3 eV too high. Nine of the alloy channels weren't compared, SiGe among them. The channel's gap, which the barrier for electrons subtracts, is unchecked, as are the density, the permittivity and the bonds.", "properties": {}}, "caveats": ["The potential feels no long-range field, and it sets where the ions near the interface end up, and so the interface's dipole. Melting eight pairs again in r²SCAN moved their mean barriers by up to 0.7 eV, and the standard errors leave that out.", "A stack has a gap if r²SCAN gives it over 0.3 eV at its one k-point. The others are averaged in, and the mean is unsound if they are the majority.", "By our own rule, a cell is partly crystallised if its cations' strongest Bragg peak is over half a perfect crystal's. Glassy ones have 0.15 to 0.4 of it, and some lie between.", "The hybrid's gaps of these glasses can miss those of real films by about 2 eV either way. Silica's is 9.9 eV against a measured 8.9 (Afanas'ev and Stesmans, 2000)."], "against_photoemission": "This very pair wasn't compared. In the check's Sc₂O₃ on Si, the insulator's conduction edge over the channel's valence edge is 0.33 eV below one group's measured value, and the barrier for holes is 0.51 eV above what follows from that group's gap of the insulator. This design may miss by another amount.", "percent_of_stacks_with_a_gap": 100.0, "channel_gap_ev": 1.117, "values": {"electron_barrier_ev": 1.613, "hole_barrier_ev": 3.113, "insulator_gap_ev": 5.843, "density_g_cm3": 3.889, "optical_permittivity": 4.226}, "standard_errors_of_sampling": {"electron_barrier_ev": 0.152, "hole_barrier_ev": 0.129, "insulator_gap_ev": 0.082, "density_g_cm3": 0.025, "optical_permittivity": 0.039}, "standard_deviation_between_stacks_ev": 0.341, "with_the_glass_edges_from": {"r2scan": {"electron_barrier_ev": 0.798, "hole_barrier_ev": 2.263}, "hse06": {"electron_barrier_ev": 1.33, "hole_barrier_ev": 2.932}, "dielectric_dependent_pbe0_at_rest": {"electron_barrier_ev": 1.657, "hole_barrier_ev": 3.271}}, "tests_of_the_structures": {"stacks": {"calculated": 10, "passed": 7, "partly_crystallised": 3}, "cells_of_the_glass": {"calculated": 6, "passed": 5, "partly_crystallised": 1}}, "definitions": "The barrier for holes is the channel's valence edge less the insulator's, and that for electrons is the insulator's conduction edge less the channel's. By our own rule, the glass's valence edge passes over one filled level for every 20 anions, which in oxides usually puts it 0.2 to 0.7 eV under the highest, and with nitrogen can put it further. Its conduction edge passes over up to as many empty levels that are spread over fewer than ten atoms.", "run_times": ["r²SCAN and HSE06 on the channel's crystal in our DFT code (8 atoms): 26 s on 16 vCPUs (Intel Xeon).", "melt and quench of the insulator on the channel with PET-MAD, 10 runs (224 atoms): 572 to 1,196 s each on 16 vCPUs (AMD EPYC, Intel Xeon).", "r²SCAN relaxation of the stack in our DFT code, 10 runs (224 atoms): 102 to 228 s each on 16 vCPUs (AMD EPYC, Intel Xeon).", "melt, quench and vibrations of the glass with PET-MAD, on its energy's gradient, 6 runs (102 atoms): 2,835 to 3,327 s each on 4 vCPUs (AMD EPYC).", "r²SCAN relaxation of the glass in our DFT code, 6 runs (102 atoms): 79 to 308 s each on 16 vCPUs (AMD EPYC, Intel Xeon).", "levels of the glass in our DFT code, once with HSE06 and twice with dielectric-dependent PBE0, 6 runs (102 atoms): 194 to 347 s each on 16 vCPUs (AMD EPYC, Intel Xeon)."]}